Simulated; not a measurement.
{"formula": "CaPt2B", "space_group": "P6_222", "property": "plasma frequency and Fermi velocity", "method": {"name": "r²SCAN", "program": "The DFT code and BoltzTraP2 26.3.1", "known_error": "In our tests on 28 metals, its plasma frequencies missed the measured ones by 13% in the median and were mostly too high, most of all in the magnets Fe and FeSn, at 1.7 and 2.6 times the measured."}, "notes": ["BoltzTraP2 interpolated the bands from 610 irreducible k-points. The sums over the Fermi surface are at 300 K, without spin–orbit coupling. The plasma frequency is Drude's, unscreened. All electrons are taken to have one mean free path λ, which isn't calculated. Correlations that make electrons heavier are left out."], "values": {"plasma_frequency_eV": 3.34, "rms_fermi_velocity_1e5_m_per_s": 4.16, "resistivity_times_mean_free_path_1e-16_ohm_m2": 19.1, "lowest_plasma_frequency_eV": 2.62, "highest_plasma_frequency_eV": 4.45, "resistivity_times_mean_free_path_along_best_axis_1e-16_ohm_m2": 12.0, "resistivity_times_mean_free_path_along_worst_axis_1e-16_ohm_m2": 27.2}, "structure": {"cell": {"a": 5.491, "c": 7.472}, "sites": [["Ca", "3c", 0.5, 0, 0], ["Pt", "6i", 0.1462, 0.2924, 0], ["B", "3d", 0.5, 0, 0.5]], "relaxed_in": "r²SCAN", "starting_structure": "a calculated one, made by putting other elements into a structure from the Materials Project or the Crystallography Open Database and relaxing it with the learned potential PET-OMat"}, "ground_state": {"method": "r²SCAN", "program": "dft", "energy_above_hull_meV_per_atom": 0, "magnetic_order": "none"}, "notes_on_the_results": {"notes": ["The plasma frequency is 2.62 eV in the ab plane and 4.45 along c, with a root mean square of 3.34. On their own k-mesh, these sums have 0.40 states per eV and atom at the Fermi level.", "The resistivity times λ is 27.2 × 10⁻¹⁶ Ω m² in the ab plane and 12.0 along c, with a harmonic mean of 19.1."]}, "run_times": {"this_property": ["r²SCAN single point with band energies (12 atoms, 294 k-points, bands at 48 k-points): 31 s on 4 vCPUs (AMD EPYC).", "r²SCAN single point with band energies, 6 runs (12 atoms, 294 k-points): from 16 s (bands at 95 k-points) to 32 s (bands at 320 k-points) on 16 vCPUs (AMD EPYC), summing to 2.4 min.", "BoltzTraP2, band interpolation and Boltzmann transport, 4 runs (12 atoms, 6 bands): from 3 s (48 irreducible k-points) to 8 s (610 irreducible k-points) on 4 vCPUs, summing to 18 s.", "Together these used 41 vCPU-minutes."]}}